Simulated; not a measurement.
{"formula": "MgBeSn2As4", "space_group": "I-4", "property": "infrared spectrum", "method": {"name": "r²SCAN+rVV10, from the harmonic vibrations at Γ and the Born charges, with the response to a field in r²SCAN", "program": "dft", "known_error": "In our tests of r²SCAN on 200 measured infrared and Raman lines of 41 crystals, half of the frequencies were within 1.6% and nine in ten within 7%, soft ones worst, but no intensity was compared with a measurement."}, "notes": ["By symmetry, the optical modes are 3A, seen in Raman spectra alone; and 6B + 6E, seen in both Raman and infrared spectra.", "Only a few kinds of bond are examined in naming a mode's motion, so it may also stretch others.", "The lines are at their harmonic, transverse frequencies. Stability away from Γ wasn't calculated. Intensities are areas, averaged over directions and for a mole of the formula as it's written. A relative one has the largest as 100, and is null where symmetry forbids the line. Brackets give the direction of the field that is absorbed. Only the main shares of the kinetic energy are given.", "The values leave out spin–orbit coupling.", "The remaining notes are on the crystal's structure and ground state.", "With spin–orbit coupling a gap in r²SCAN+rVV10 is usually too narrow, so it needn't be nearer the real one than the gap without."], "caution": "The crystal's structure or ground state is in some doubt; see the notes after the results.", "structure": {"cell": {"a": 5.787, "c": 11.729}, "sites": [["Mg", "2a", 0, 0, 0], ["Be", "2c", 0, 0.5, 0.25], ["Sn", "2b", 0, 0, 0.5], ["Sn", "2d", 0, 0.5, 0.75], ["As", "8g", 0.2217, 0.273, 0.1341]], "relaxed_in": "r²SCAN+rVV10", "starting_structure": "a calculated one from the Open Quantum Materials Database"}, "values": {"infrared_active_lines": 12, "strongest_line_cm-1": 443, "its_intensity_km_per_mol": 716, "total_intensity_km_per_mol": 2011, "highest_polar_longitudinal_frequency_cm-1": 494, "lines": [{"frequency_cm-1": 72, "symmetry": "E (⊥ c)", "relative_intensity": 0, "raman_active": true, "kinetic_energy": "Sn 50%, As 45%"}, {"frequency_cm-1": 99, "symmetry": "B (∥ c)", "relative_intensity": 2, "raman_active": true, "kinetic_energy": "As 47%, Sn 39%"}, {"frequency_cm-1": 104, "symmetry": "B (∥ c)", "relative_intensity": 3, "raman_active": true, "kinetic_energy": "As 50%, Sn 43%"}, {"frequency_cm-1": 111, "symmetry": "E (⊥ c)", "relative_intensity": 4, "raman_active": true, "kinetic_energy": "As 68%, Sn 19%"}, {"frequency_cm-1": 176, "symmetry": "A", "relative_intensity": null, "raman_active": true, "kinetic_energy": "As 100%", "motion": "stretches Sn–As"}, {"frequency_cm-1": 184, "symmetry": "A", "relative_intensity": null, "raman_active": true, "kinetic_energy": "As 100%", "motion": "turns BeAs₄ groups"}, {"frequency_cm-1": 202, "symmetry": "A", "relative_intensity": null, "raman_active": true, "kinetic_energy": "As 100%"}, {"frequency_cm-1": 209, "symmetry": "E (⊥ c)", "relative_intensity": 21, "raman_active": true, "kinetic_energy": "Sn 52%, As 45%", "motion": "stretches Sn–As"}, {"frequency_cm-1": 212, "symmetry": "B (∥ c)", "relative_intensity": 2, "raman_active": true, "kinetic_energy": "As 62%, Sn 37%", "motion": "bends BeAs₄ groups"}, {"frequency_cm-1": 224, "symmetry": "E (⊥ c)", "relative_intensity": 17, "raman_active": true, "kinetic_energy": "As 61%, Sn 38%", "motion": "stretches Sn–As"}, {"frequency_cm-1": 229, "symmetry": "B (∥ c)", "relative_intensity": 18, "raman_active": true, "kinetic_energy": "As 59%, Sn 39%", "motion": "stretches Sn–As"}, {"frequency_cm-1": 298, "symmetry": "E (⊥ c)", "relative_intensity": 51, "raman_active": true, "kinetic_energy": "Mg 77%, As 22%", "motion": "stretches Mg–As"}, {"frequency_cm-1": 327, "symmetry": "B (∥ c)", "relative_intensity": 31, "raman_active": true, "kinetic_energy": "Mg 77%, As 22%", "motion": "stretches Mg–As"}, {"frequency_cm-1": 443, "symmetry": "E (⊥ c)", "relative_intensity": 100, "raman_active": true, "kinetic_energy": "Be 93%", "motion": "stretches Be–As antisymmetrically"}, {"frequency_cm-1": 488, "symmetry": "B (∥ c)", "relative_intensity": 32, "raman_active": true, "kinetic_energy": "Be 93%", "motion": "stretches Be–As antisymmetrically"}]}, "ground_state": {"method": "r²SCAN+rVV10", "program": "dft", "energy_above_hull_meV_per_atom": 23, "magnetic_order": "none"}, "notes_on_the_results": {"notes": ["The Born charges, as means over directions and each element's atoms, are 1.78 for Mg, 1.39 for Be, 2.39 for Sn and −1.99 for As. A line's dipole needn't follow from the mean Born charges, since their principal values run from −2.41 to −1.58 for As.", "The remaining notes are on the crystal's structure and ground state.", "At its size, the gap in r²SCAN+rVV10 is typically 20 to 40% too narrow, by our tests, and can be under half the real one."]}, "run_times": {"this_property": ["r²SCAN+rVV10 finite-difference Γ-point phonons with their ground state (8 atoms, 128 k-points): 84 s on 16 vCPUs (AMD EPYC).", "r²SCAN DFPT permittivity and Born charges with their ground state (8 atoms, 128 k-points, 9×9×9 k-mesh for the density and further k-points of its own for the field's response): 2.8 min on 4 vCPUs (AMD EPYC 9R45).", "Together these used 34 vCPU-minutes."]}}